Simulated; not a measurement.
{"formula": "NbMnSn4", "space_group": "P6_222", "property": "relaxed structure and formation energy", "method": {"name": "r²SCAN", "program": "dft", "known_error": "On magnetic metals in our tests, it missed measured formation enthalpies by 0.08 eV per atom and volumes by 2% on average. Its competing phases and elements may have used any of our builds. Put on one zero, their energies agreed within 0.13 meV per atom in nine of ten, but about one magnetic run in fifty ended in another state."}, "notes": ["A learned potential took the relaxation's first steps, and DFT finished it. No distortion of lower symmetry was looked for, except any that an order of spins or orbitals brings, so the crystal may be unstable against one.", "The values with spin–orbit coupling rest on a further run, with no atom moved and the spins started along c. All the others leave it out.", "The hull is built from a list of measured and predicted phases of these elements, in the same method. Most of those were relaxed by a learned potential and then loosely by DFT, which in a few left the potential's cell as it was.", "In our tests the cohesive energies of 22 transition metals missed by 0.4 eV per atom on average, and a compound carries its elements' errors in proportion.", "The states at the Fermi level are averaged over about 0.1 eV.", "A label such as Sn1 counts that element's sites, in the structure's order.", "Our list of phases has no other structure of this formula, so none was compared.", "r²SCAN puts grey tin, the reference for Sn, about 0.1 eV per atom too far below white tin, the metal (against the real difference in Mehl et al., arXiv:2010.07168). So a metal's formation energy can be about 0.1 eV too high for each Sn atom, as our fit to measured intermetallics also finds, with a wide scatter. That changes its energy above the hull only where elemental Sn is a competing phase.", "A non-collinear magnetic order, of which none was calculated, may be lower.", "r²SCAN can give a metal moments that are too large, or that the real one lacks, and can choose the wrong order."], "structure": {"cell": {"a": 5.7, "c": 14.068}, "sites": [["Nb", "3c", 0.5, 0, 0], ["Mn", "3a", 0, 0, 0], ["Sn", "6f", 0.5, 0, 0.388], ["Sn", "6j", 0.1704, 0.3408, 0.5]], "relaxed_in": "r²SCAN", "before_relaxation": {"source": "a guess, made by putting other elements into another crystal's structure, and relaxing or resizing it with learned potentials", "space_group": "P6_222", "cell": {"a": 5.683, "c": 14.192}, "sites": [["Nb", "3c", 0.5, 0, 0], ["Mn", "3a", 0, 0, 0], ["Sn", "6f", 0.5, 0, 0.3874], ["Sn", "6j", 0.1686, 0.3372, 0.5]]}}, "values": {"formation_energy_eV_per_atom": -0.057, "energy_above_hull_meV_per_atom": 16, "cohesive_energy_eV_per_atom": 3.84, "band_gap_eV": 0.0, "states_at_fermi_level_per_eV_per_atom": 0.49, "unenhanced_sommerfeld_coefficient_mJ_per_K2_per_mol_of_atoms": 1.15, "density_g_per_cm3": 7.84, "volume_Å3_per_atom": 21.99, "magnetic_order": "ferromagnetic", "kind_of_order_is_decided_in_this_method": true, "net_moment_μB_per_formula_unit": 3.4, "formation_energy_with_spin_orbit_eV_per_atom": -0.056, "band_gap_with_spin_orbit_eV": 0.0, "states_at_fermi_level_with_spin_orbit_per_eV_per_atom": 0.51, "dimensions_of_bonding": 3, "is_polar": false, "nearest_neighbours_Å": {"Nb–Mn": 2.85, "Nb–Sn": 2.85}, "neighbours": {"Nb": "2 Mn at 2.85 Å and 8 Sn (4 at 2.85 and 4 at 2.95 Å)", "Mn": "2 Nb at 2.85 Å and 8 Sn (4 at 2.89 and 4 at 2.95 Å)", "Sn1": "2 Nb at 2.95 Å, 2 Mn at 2.95 Å and 11 Sn at 3.15 to 3.67 Å", "Sn2": "2 Nb at 2.85 Å, 2 Mn at 2.89 Å and 11 Sn at 3.25 to 3.67 Å"}, "lowest_mixture_of_other_formulas": [{"formula": "NbSn2", "space_group": "Fddd", "share_of_atoms": 0.5, "formation_energy_eV_per_atom": -0.114, "structure_is_from": "the Materials Project"}, {"formula": "Mn3Sn2", "space_group": "Pnma", "share_of_atoms": 0.278, "formation_energy_eV_per_atom": -0.062, "structure_is_from": "the Materials Project"}, {"formula": "Sn", "share_of_atoms": 0.222}], "energy_above_that_mixture_meV_per_atom": 16}, "notes_on_the_results": {"notes": ["The formation energy is relative to bcc Nb, antiferromagnetic δ-Mn (lower in r²SCAN than its usual form) and grey Sn.", "The relaxed crystal is itself among the listed phases, one built by analogy with a form of TiMnSn₄."]}, "run_times": {"relaxation_and_ground_state": ["The learned potential PET-OMat, first guess at the structure, which DFT may not use (18 atoms): 8 s on 4 vCPUs (Intel Xeon).", "r²SCAN single point (18 atoms, 32 k-points, spin-polarised): 19 s on 4 vCPUs (AMD EPYC).", "r²SCAN single point, 13 runs (spin-polarised): from 17 s (18 atoms, 144 k-points, light settings) to 2.2 min (72 atoms, 36 k-points, light settings) on 16 vCPUs (AMD EPYC), summing to 11 min.", "r²SCAN relaxation, 3 runs (spin-polarised): from 32 s (18 atoms, 147 k-points, 5 steps) to 1.7 min (36 atoms, 98 k-points, 4 steps) on 16 vCPUs (AMD EPYC), summing to 3.9 min.", "r²SCAN single point with band energies (18 atoms, 324 k-points, bands at 71 k-points, spin-polarised): 62 s on 16 vCPUs (AMD EPYC).", "r²SCAN single point with density of states (18 atoms, 50 k-points, 400-point k-mesh for the density of states, spin-polarised): 22 s on 16 vCPUs (AMD EPYC).", "r²SCAN+SOC single point with density of states (18 atoms, 50 k-points, 400-point k-mesh for the density of states): 74 s on 16 vCPUs (AMD EPYC).", "Together these used 4.6 vCPU-hours."]}}